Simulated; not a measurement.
{"formula": "KLiPbS2", "space_group": "C2/m", "property": "one free layer's structure and bands, and the energy to peel it off the crystal", "method": {"name": "r²SCAN+rVV10, with HSE06 for the gap that is marked so", "program": "dft", "known_error": "In our tests its exfoliation energies lay within the wide scatter of measurements for three crystals and 35% under the one measurement for a fourth, the gaps of 11 monolayers were on average a fifth narrower than tunnelling spectra give on a substrate (which itself narrows them), and the ionisation energies of three dichalcogenides were within 0.15 eV of the usual values on a substrate, so that with the narrow gaps their affinities came out 0.4 to 0.6 eV too large, while wide-gap BN's ionisation energy was 1.5 eV too small. Those tests were all without HSE06."}, "notes": ["X lies along the layer's a, and Y along its b.", "The layer's other figures leave out spin–orbit coupling.", "The layer was relaxed with about 14 Å of vacuum between its images, keeping its symmetry, and wasn't tested for distortions or unstable vibrations. Its cell is converged to about 0.3% by its stress, with any steps made between relaxations in fixed cells.", "The space group and the ground state are the bulk crystal's, as are the sizes of the errors in the later notes, though their warnings about the method hold for the layer too.", "The remaining notes are on the crystal's structure and ground state.", "The gap in r²SCAN+rVV10 is typically 20 to 30% too narrow, by our tests.", "With spin–orbit coupling a gap in r²SCAN+rVV10 is usually too narrow, so it needn't be nearer the real one than the gap without."], "caution": "Some of these results are doubtful; see the notes after them.", "structure": {"free_layer": {"layer_group_in_its_standard_setting": "p2_1/m11", "cell": {"a": 4.09, "b": 8.752, "gamma": 90.0}, "columns": ["element", "x", "y", "height_Å"], "atoms": [["K", 0.25, 0.6896, -1.121], ["K", 0.75, 0.3104, 1.121], ["Li", 0.25, 0.0653, -0.787], ["Li", 0.75, 0.9347, 0.787], ["Pb", 0.75, 0.2182, -2.943], ["Pb", 0.25, 0.7818, 2.943], ["S", 0.75, 0.9588, -1.645], ["S", 0.25, 0.3342, -1.456], ["S", 0.75, 0.6658, 1.456], ["S", 0.25, 0.0412, 1.645]], "relaxed_in": "r²SCAN+rVV10"}, "bulk_crystal": {"cell": {"a": 14.752, "b": 4.152, "c": 8.552, "beta": 96.7}, "sites": [["K", "4i", 0.189, 0, 0.3005], ["Li", "4i", 0.1928, 0, 0.923], ["Pb", "4i", 0.4593, 0, 0.2563], ["S", "4i", 0.1415, 0, 0.6429], ["S", "4i", 0.3608, 0, 0.9778]], "relaxed_in": "r²SCAN+rVV10", "starting_structure": "a calculated one from the Alexandria database"}}, "values": {"exfoliation_energy_meV_per_Å2": 17.1, "exfoliation_energy_meV_per_atom": 61, "exfoliation_energy_from_a_better_stacking_meV_per_Å2": 17.6, "layer_band_gap_eV": 2.63, "layer_gap_is_direct": null, "layer_least_direct_gap_eV": 2.63, "layer_least_direct_gap_at": "Γ", "layer_band_gap_hse06_eV": 3.02, "layer_band_gap_with_spin_orbit_eV": 2.47, "layer_ionisation_energy_eV": 4.75, "layer_electron_affinity_eV": 2.13, "layer_magnetic_order": "none", "layer_thickness_between_outermost_nuclei_Å": 5.89, "layer_strain_when_freed_percent": {"least": -1.5, "greatest": 2.3}, "layer_spacing_in_the_crystal_Å": 7.33, "shortest_contact_between_layers_Å": 3.51}, "ground_state": {"method": "r²SCAN+rVV10", "program": "dft", "energy_above_hull_meV_per_atom": 41, "magnetic_order": "none"}, "notes_on_the_results": {"notes": ["By an estimate from runs of rigid layers, the crystal would gain 0.5 meV/Å² by sliding its layers to another stacking.", "The layer's gap comes out indirect, with its valence top at a point 0.2 of the way from Γ to X and its conduction bottom at Γ, but by under 0.1 eV, too little for the method to settle.", "In HSE06, by the DFT code, at the same positions and without spin–orbit coupling, the layer's gap is 3.02 eV, direct or nearly so. The crystal's gap in HSE06 is 2.52 eV.", "In the DFT code's r²SCAN+rVV10, the layer's gap is 2.47 eV with spin–orbit coupling and 2.63 eV without.", "The shortest contact between the crystal's layers is Pb–S, which may be partly a chemical bond, unlike those in the van der Waals crystals of our tests."]}, "run_times": {"this_property": ["r²SCAN+rVV10 single point, 13 runs (10 atoms): from 13 s (18 k-points, cell with vacuum) to 20 s (72 k-points) on 4 vCPUs (Intel Xeon), summing to 3.8 min.", "r²SCAN+rVV10 relaxation in a fixed cell, 5 runs (10 atoms, 18 k-points, cell with vacuum): from 7 s (5 steps) to 16 s (6 steps) on 16 vCPUs, summing to 49 s.", "r²SCAN+rVV10 single point with band energies, 4 runs (10 atoms, 18 k-points): from 5 s (bands at 20 k-points) to 13 s (bands at 20 k-points, cell with vacuum) on 16 vCPUs, summing to 36 s.", "HSE06 single point with band energies (10 atoms, 18 k-points, bands at 3 k-points): 23 s on 32 vCPUs (Intel Xeon).", "HSE06 single point with band energies (10 atoms, 48 k-points, bands at 3 k-points): 14 s on 16 vCPUs (AMD EPYC).", "r²SCAN+rVV10+SOC single point with band energies, 2 runs (10 atoms, 15 k-points, cell with vacuum): 9 s (with a search for the band edges over many further k-points) and 10 s (bands at 13 k-points) on 16 vCPUs (AMD EPYC).", "Together these used 59 vCPU-minutes."]}}